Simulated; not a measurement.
{"formula": "MgSiO3", "space_group": "P2_1/c", "property": "band gap", "method": {"name": "HSE06, without phonons or spin–orbit coupling, but for the values that name the coupling", "program": "dft"}, "structure": {"cell": {"a": 9.375, "b": 8.81, "c": 5.166, "beta": 103.28}, "sites": [["Mg", "4e", 0.2441, 0.0127, 0.4574], ["Mg", "4e", 0.2489, 0.6536, 0.4652], ["Si", "4e", 0.0536, 0.1629, 0.825], ["Si", "4e", 0.4567, 0.159, 0.2527], ["O", "4e", 0.1057, 0.193, 0.1542], ["O", "4e", 0.1239, 0.6604, 0.7474], ["O", "4e", 0.1344, 0.0176, 0.7447], ["O", "4e", 0.3665, 0.6604, 0.1797], ["O", "4e", 0.3769, 0.5009, 0.6979], ["O", "4e", 0.3938, 0.2185, 0.5114]], "relaxed_in": "r²SCAN", "starting_structure": "a measured one from the Crystallography Open Database"}, "values": {"band_gap_eV": 6.72, "gap_type": "direct", "valence_top_at": "Γ", "conduction_bottom_at": "Γ", "least_direct_gap_eV": 6.72, "band_gap_with_spin_orbit_eV": 6.72}, "measured": ["Measured on MgSiO3 (enstatite, Pbca): band gap 8.8 eV (300 K, normal-incidence specular reflectance)."], "ground_state": {"method": "r²SCAN", "program": "dft", "energy_above_hull_meV_per_atom": 0, "band_gap_eV": 5.64, "magnetic_order": "none"}, "notes_on_the_results": {"notes": ["Spin–orbit coupling doesn't change the gap in r²SCAN on this structure, and so is taken not to change HSE06's."], "on_the_method": {"known_error": "In our tests on 19 crystals other than halides to which it gave over 6 eV, HSE06 missed the measured gap, mostly an edge of absorption, by 0.65 eV on average, and was usually too narrow."}}, "run_times": {"this_property": ["HSE06 single point (40 atoms, 16 k-points): 58 s on 16 vCPUs (AMD EPYC).", "r²SCAN+SOC single point with band energies (40 atoms, 24 k-points, with a search for the band edges): 32 min on 16 vCPUs (Intel Xeon).", "Together these used 8.9 vCPU-hours.", "Of these, the runs added for a study of the band edges with spin–orbit coupling used 8.6 vCPU-hours."]}}